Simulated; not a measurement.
{"formula": "CrV4Se8", "space_group": "F-43m", "property": "Bader charges", "method": {"name": "r²SCAN, with Bader's analysis of the density", "program": "our DFT code", "known_error": "In our tests on over 100 crystals, our DFT code's and VASP's mean charges of an element differed by 0.01 e in the median, and by about 0.3 e at most, in perchlorates, where our DFT code's match a calculation with all the electrons."}, "notes": ["Sites are numbered by element in the order of the structure's list, and are given only where an element's atoms differ by 0.05 e or more.", "A Bader charge is not an oxidation state: in a salt it's usually smaller, and in an alloy it also counts how the atoms share the space.", "Our own script averages the atoms' charges, and gives any maximum of the density on a bond between two like atoms of a non-metal or metalloid to those atoms.", "Electrons between the atoms, as in an electride, count as an atom's unless the density has a maximum there.", "The remaining notes are on the crystal's structure and ground state.", "Without a U, r²SCAN can turn an insulating sulfide or selenide with moments into a metal, as r²SCAN did GaV₄S₈ in our tests, though most such metals had no gap in HSE06 either.", "r²SCAN can give a metal moments that are too large, or that the real one lacks, and can choose the wrong order."], "caution": "The crystal's structure or ground state is in some doubt; see the notes after the results.", "structure": {"cell": {"a": 10.324}, "sites": [["Cr", "4a", 0, 0, 0], ["V", "16e", 0.3898, 0.3898, 0.3898], ["Se", "16e", 0.1361, 0.1361, 0.1361], ["Se", "16e", 0.627, 0.627, 0.627]], "relaxed_in": "r²SCAN", "starting_structure": "a calculated one from the Alexandria database"}, "values": {"mean_charges_e": {"Cr": 1.14, "V": 1.39, "Se": -0.84}, "charges_of_unlike_sites_e": {"Se1": -0.88, "Se2": -0.8}, "mean_basin_volumes_Å3": {"Cr": 14.1, "V": 10.4, "Se": 27.4}}, "ground_state": {"method": "r²SCAN", "program": "our DFT code", "energy_above_hull_meV_per_atom": 74, "magnetic_order": "ferromagnetic"}, "notes_on_the_results": {"notes": ["The remaining notes are on the crystal's structure and ground state.", "Another structure of this formula, one from our own calculations in space group C2/m, lies 61 meV per atom below the crystal.", "The Cr and V ions lie on a symmetry axis and, by a rough count from the net moment, may have their d level partly filled, and no run started from a Jahn–Teller distortion that alternates from ion to ion. So r²SCAN could have missed a gap that needs such a distortion, or an order of the orbitals or charges."]}, "run_times": {"this_property": ["Our DFT code, r²SCAN single point with Bader charges (13 atoms, 7×7×7 k-mesh, spin-polarised): 1.7 min on 4 vCPUs (AMD EPYC)."]}}